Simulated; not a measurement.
{"material": "amorphous Ge₁₃Sb₅Te₇₁.₃Se₁₀.₇", "family": "chalcogenide glasses", "design": {"Ge": 13, "As": 0, "Sb": 5, "Si": 0, "Ga": 0, "chalcogens": {"Te": 87, "Se": 13}}, "nominal_atomic_percent": {"Ge": 13, "Sb": 5, "Te": 71.34, "Se": 10.66}, "method": "A learned potential (a NEP fitted to r²SCAN-D3) cooled 16 melts of about 400 atoms from 1400 K at 0.5 K/ps in LAMMPS. The melts were cooled under 0.1 GPa, which was then released. The densities and neighbours are the potential's, at 300 K, over the 16 that stayed amorphous. The mean coordination counts an atom's neighbours, which lie within 1.18 times the sum of the covalent radii. The neighbours are counted in the same way. The rest are means over small cells, which the potential quenched faster. r²SCAN-D3 in the DFT code relaxed the atoms without spin, in a cell whose volume the potential had set, and HSE06 was run on the result. A gap lies between a cell's highest filled and lowest empty levels at Γ. The gap without tail states leaves about four orbitals per hundred atoms out of each band. The formation energy is from the elements' crystals, with no correction. The quench is many orders of magnitude faster than any real melt's, and the glass has no hydrogen or pores, so a deposited film may be denser or lighter. This composition may crystallise or unmix when it is really melted. In tests r²SCAN-D3 lowered the potential's resting cells by 20 to 75 meV/atom, so the potential's structures are approximate.", "check_against_measurements": {"summary": "This method's density was compared with 44 bulk chalcogenide glasses. It was 5% low on average and 12% low at worst, and a change between any two was off by 4.4% (root mean square). Between like glasses of one series it did no better than keeping the volume of an atom constant. The error follows the composition, for a reason that is unchecked. Ge–As–Se glasses with at most 25% Ge and at least 60% Se were 6 to 10% too light and GeS₂ 12%, while selenides with 33 to 40% Ge were within 2%, glasses with Ga within about 3%, and tellurides 0 to 5% too light. The number density is the same quantity over the known mean mass, so it has the same errors. No deposited film was compared, and nor was any gap, formation energy or coordination number.", "properties": {"density": {"bar": "met", "least_change_taken_as_resolved": "13%"}, "number density": {"bar": "met", "least_change_taken_as_resolved": "13%"}}}, "density_g_per_cm3": {"mean": 5.409, "standard_error": 0.004}, "atoms_per_nm3": {"mean": 28.33, "standard_error": 0.021}, "mean_coordination": {"mean": 2.557, "standard_error": 0.007}, "formation_energy_ev_per_atom": {"mean": 0.036, "standard_error": 0.003}, "r2scan_gap_ev": {"mean": 0.464, "standard_error": 0.067}, "r2scan_gap_without_tail_states_ev": {"mean": 0.982, "standard_error": 0.024}, "hse06_gap_ev": {"mean": 0.705, "standard_error": 0.102}, "hse06_gap_without_tail_states_ev": {"mean": 1.33, "standard_error": 0.028}, "each_glass_density_g_per_cm3": [5.412, 5.422, 5.411, 5.401, 5.397, 5.402, 5.386, 5.394, 5.419, 5.413, 5.445, 5.397, 5.428, 5.389, 5.399, 5.429], "neighbours": {"Ge": {"Ge": {"number": 0.06, "distance_angstrom": 2.529}, "Sb": {"number": 0.004, "distance_angstrom": 2.755}, "Se": {"number": 1.231, "distance_angstrom": 2.394}, "Te": {"number": 2.696, "distance_angstrom": 2.644}}, "Sb": {"Ge": {"number": 0.009, "distance_angstrom": 2.755}, "Se": {"number": 0.753, "distance_angstrom": 2.642}, "Te": {"number": 2.65, "distance_angstrom": 2.939}}, "Se": {"Ge": {"number": 1.499, "distance_angstrom": 2.394}, "Sb": {"number": 0.353, "distance_angstrom": 2.642}, "Te": {"number": 0.17, "distance_angstrom": 2.664}}, "Te": {"Ge": {"number": 0.491, "distance_angstrom": 2.644}, "Sb": {"number": 0.186, "distance_angstrom": 2.939}, "Se": {"number": 0.025, "distance_angstrom": 2.664}, "Te": {"number": 1.613, "distance_angstrom": 2.894}}}, "small_cells": {"asked": 6, "relaxed": 6, "with_hse06": 6, "whose_relaxation_ended_early": 0, "with_crystalline_order": 0}, "run_times": ["a learned potential's quench at 0.5 K/ps in LAMMPS, 4 melts to a run, 4 runs (399 to 401 atoms): 6,303 to 6,339 s each on 4 vCPUs (AMD EPYC).", "a learned potential's quench of 6 small cells in LAMMPS (80 atoms): 206 s on 4 vCPUs (AMD EPYC).", "r²SCAN-D3 relaxation, 6 runs (78 to 80 atoms): 388 to 536 s each on 16 vCPUs (AMD EPYC, Intel Xeon).", "r²SCAN-D3 single point, 6 runs (78 to 80 atoms): 12 to 18 s each on 16 vCPUs (AMD EPYC, Intel Xeon).", "HSE06 single point, 6 runs (78 to 80 atoms): 37 to 59 s each on 16 vCPUs (AMD EPYC, Intel Xeon)."]}